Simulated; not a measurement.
{"formula": "AgAuTeSe3", "space_group": "P2_1/m", "property": "Bader charges", "method": {"name": "r²SCAN+rVV10, with Bader's analysis of the density", "program": "our DFT code", "known_error": "In our tests on over 100 crystals, our DFT code's and VASP's mean charges of an element differed by 0.01 e in the median, and by about 0.3 e at most, in perchlorates, where our DFT code's match a calculation with all the electrons."}, "notes": ["Sites are numbered by element in the order of the structure's list, and are given only where an element's atoms differ by 0.05 e or more.", "A Bader charge is not an oxidation state: in a salt it's usually smaller, and in an alloy it also counts how the atoms share the space.", "Our own script averages the atoms' charges, and gives any maximum of the density on a bond between two like atoms of a non-metal or metalloid to those atoms.", "Electrons between the atoms, as in an electride, count as an atom's unless the density has a maximum there.", "The values leave out spin–orbit coupling.", "The remaining notes are on the crystal's structure and ground state.", "r²SCAN+rVV10 puts Cu's and Ag's filled d levels too high, so such a compound's gap is typically 0.6 to 1.1 eV too narrow, and can close."], "values": {"mean_charges_e": {"Ag": 0.27, "Au": -0.07, "Te": 0.13, "Se": -0.11}, "charges_of_unlike_sites_e": {"Se1": -0.04, "Se2": -0.14}, "mean_basin_volumes_Å3": {"Ag": 21.6, "Au": 22.3, "Te": 28.2, "Se": 25.8}}, "structure": {"cell": {"a": 4.437, "b": 7.856, "c": 8.646, "beta": 96.69}, "sites": [["Ag", "2e", 0.4893, 0.25, 0.6482], ["Au", "2a", 0, 0, 0], ["Te", "2e", 0.3828, 0.25, 0.9502], ["Se", "2e", 0.3977, 0.25, 0.35], ["Se", "4f", 0.0628, 0.0102, 0.2923]], "relaxed_in": "r²SCAN+rVV10", "starting_structure": "a calculated one, made by putting other elements into a structure from the Materials Project or the Crystallography Open Database and relaxing it with the learned potential PET-OMat"}, "ground_state": {"method": "r²SCAN+rVV10", "program": "our DFT code", "energy_above_hull_meV_per_atom": 36, "magnetic_order": "none"}, "run_times": {"this_property": ["Our DFT code, r²SCAN+rVV10 single point with Bader charges (12 atoms, 300 k-points): 21 s on 16 vCPUs (AMD EPYC)."]}}